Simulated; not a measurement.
{"film": "amorphous In–Sn–Zn oxide (In:Sn:Zn = 1:1:1)", "defect": "an oxygen vacancy", "series": "Oxygen vacancies in amorphous In–Sn–Zn oxide (In:Sn:Zn = 1:1:1), from site to site", "method": "Plane-wave PAW DFT in our DFT code, at the one k-point (¼, ¼, ¼) and at the film's own fixed lattice. r²SCAN found the structures, with the middle of a smooth cutoff at 330 eV in the searches and then at 540 eV. HSE06, DD-PBE0 and HISS are single points at those structures, at 510 eV. DD-PBE0 has 1/ε∞ = 0.256 of exact exchange, by the film's calculated ε∞, and HISS is a double range-separated hybrid. An even number of electrons was relaxed without spin, and then tested for a lower magnetic state in r²SCAN, but in the hybrids only at saddles with a narrow gap. \"HSE06, relaxed\" is no single point, but has each structure converged again in HSE06. At each charge DFT relaxed starting structures about the site, and for a full shell that stayed there a learned potential proposed more. The lowest form at the site was taken, which needn't be the lowest in the cell. Where hops were searched, it then settled, step by step, into any lower minimum that it reaches with its electrons kept, either over less than 0.2 eV or, if that minimum is no hop away, by a way no higher than its lowest hop. Values are for the settled form unless they say otherwise. A vacancy lies at that O site of the perfect film which is left over when all O are matched to those by the least movement, so it can move while trapped electrons stay on some of the same metals. An ionised one often settles at another site, and its main level then includes that move. Annealing, which wasn't done, would let an ionised one find lower sites and the glass close up further about it, and so raise its levels. Where no other start held two electrons, some moved metals or an O by 1 to 3 Å to make room for them, and how fast such a form arises is unknown. A formation energy has the Fermi level at the conduction edge, counts O from ½O₂ and H from ½H₂ at rest, and has Kumagai and Oba's correction for a charge's images. A level (q/q′) is the Fermi level at which those charges tie. Levels are counted from the same method's conduction edge in the perfect cell, with its atoms at rest, so a negative one is in the gap and a positive one in the band. That edge is at Γ, from a 2×2×2 mesh. Electrons that spread over more than a quarter of the atoms are the band's, and give no value. Atoms' shares and charges, lengths and harmonic wavenumbers are r²SCAN's. A free energy adds the ideal gas and three modes for each atom that comes or goes, and no other change in the film's vibrations or edges. To see whether the glass itself had relaxed, each full shell's form was undone, with any missing O put back in the best of up to 25 holes. A form one hop away wasn't, and may include such a gain. It's the end of one of the lowest few hops, and others may end lower. A metal counts as bonded to O and to H within 2.65 and 2.45 Å for In, 2.6 and 2.35 Å for Sn and 2.5 and 2.25 Å for Zn. A bond to O is broken or made if it passes that by 0.15 Å on both sides. Coordinates are in Å from the O, the vacant site, the H or the middle of two H.", "film's_making": "The film is modelled by 6 cubic and periodic cells of 150 atoms, with no surface and no hydrogen of their own. They're fully oxidised (In at +3, Sn at +4, Zn at +2), so no cation dopes them, and they have no carriers. A learned potential cooled each from a melt, at 30 K/ps from 1,900 to 700 K, at no pressure. Its cations began mixed at random, and cells so small can't show whether they would separate. 1 more of this film's cells was dropped for beginning to crystallise. r²SCAN relaxed the cells to zero pressure, though a cube keeps a shear stress, mostly of 1 to 2 GPa, and aged them: it put a vacancy (neutral, and +2) or a proton at each O, or a hydride beside each metal atom, relaxed, undid that and relaxed again, and kept forms that were over 0.04 eV lower with no O–O or metal–metal bond. A wider search can still find lower ones. A sputtered or ALD film isn't made so, and its structure may differ.", "known_errors": "A random sample of defects was repeated, across some tens of amorphous oxides of In or Sn with various other cations. At the same structures, 34 r²SCAN levels differed in VASP by 0.03 eV, and 70 formation energies by 0.05 (root mean squares; 2 and 4% of the gap). From each method's conduction edge, 136 levels lay on average 0.53 eV higher in r²SCAN than in the RPA with G₀W₀'s edge, and 0.38 higher in HSE06 (20 and 14% of G₀W₀'s gap). DD-PBE0's and HISS's differed from the RPA's by 2 and 4% of it (root mean squares), though their gaps are 19 and 23% wider. None of those was a one-electron level, or that of a hydroxyl's own search. The following tests are of the same methods in amorphous In–Ga–Zn oxides, and not in this film. At 34 sites r²SCAN's search was repeated with twice the effort and another seed. Of their 60 forms, 49 kept their energy within 0.05 eV. Seven came out lower, by up to 0.4 eV (about 30% of r²SCAN's gap), and four higher, by up to 0.75. Forms in five compositions were relaxed again in cells eight times as large, in r²SCAN at the lower cutoff and with no new search. Some bare vacancies then gave their electrons to the band, and fell by 0.4 to 1.5 eV (30% of r²SCAN's gap or more), so the small cell can hold forms that a film wouldn't. They were all three neutral ones whose filled level lay within 0.3 eV of the conduction edge, three of 13 from there to 0.7, and seven of nine at +1 within 0.6, but none of 13 deeper forms. With electrons kept at the defect, 39 levels moved by 0.05 eV (root mean square; 4% of that gap), and 81 formation energies by 0.06, but 20 others, in which more than five atoms move over 0.5 Å, by 0.18 (15%). Where the ionised vacancy barely stays at its site, how far it settles depends on the search. ", "lab_check": "Nothing that this method gives for defects in this film has been checked against measurements. Against six measured amorphous oxides with Sn or Mg, HSE06's gaps were on average 31% too narrow, and HISS's and DD-PBE0's 12 and 15% off (root mean squares). What follows is of the same method in oxides of In, Ga and Zn alone. We found no measured thermodynamic level or formation energy of this defect in an amorphous film, so those and their trends with composition are unchecked. In crystalline ZnO, each method makes the vacancy deep, with no stable +1 charge, as is observed. Its filled level's depth there was 32% (1.0 eV) less than its absorption peak's energy in HSE06, which misses our bar of 0.8 eV, and 9 to 11% less in DD-PBE0 and HISS. With no bar set, 53 neutral vacancies' filled levels in amorphous InGaZnO₄ were compared with the mean optical depths of states in two sorts of transistor, which were put down to vacancies only by comparison with DFT. On average HSE06's were 17 and 31% too shallow, DD-PBE0's 36 and 13% too deep, and HISS's within 15%. HSE06's gap of amorphous InGaZnO₄ is 21% under measured ones, and DD-PBE0's and HISS's are 8 to 9% over.", "cell": {"atoms": "In20 Sn20 Zn20 O90", "side_Å": 12.47, "film's_density_g/cm³": 6.49}, "site": "cell 5, site 149 (InSn2), an O that was chosen at random, apart from its cell's others", "that_O_in_the_perfect_film": {"its_metals_(and_how_many_O_each_has)": "Sn at 1.97 Å (5 O), Sn at 2.09 Å (6 O), In at 2.37 Å (6 O)", "Bader_charge_e": -1.29, "electron's_potential_energy_over_the_mean_at_O_eV": -0.27, "atoms_within_3.5_Å_xyz": "O 0.00 0.00 0.00; Sn -1.59 -1.09 0.38; Sn 1.52 -0.92 -1.10; In 0.40 2.28 -0.52; O 2.04 1.02 -1.63; O 1.49 2.00 1.32; O 0.29 -0.78 -2.71; O 2.63 -0.88 0.65; O -2.84 0.33 -0.55; O 1.04 -2.81 -0.51; O -0.59 -2.65 1.42; O -0.58 1.90 -2.37; O -1.28 2.95 0.75; Zn -2.30 0.80 -2.41; O -2.24 -2.55 -0.73"}, "cell's_gap_eV": {"r²SCAN": 1.17, "HSE06": 2.24, "DD-PBE0": 2.99, "HISS": 3.19, "HSE06, relaxed": 2.33}, "calculated_static_permittivity_in_the_correction": 15.0, "charges": [{"charge": "+2", "starting_structures": "29, of which 5 went to another place or bonding", "film's_change": {"furthest_move": "O by 1.39 Å", "move_over_0.5_Å": "4 O and 1 Sn", "bonds_broken": "2 In–O, 1 Sn–O and 2 Zn–O", "bonds_made": "3 In–O, 1 Sn–O and 2 Zn–O"}, "atoms_within_3.5_Å_xyz": "O -1.78 0.61 -0.35; Sn -1.61 -1.14 0.56; Sn 1.75 -1.00 -1.29; O 1.11 1.76 1.20; In 0.05 2.48 -0.50; O 2.49 -0.85 0.61; O 0.23 -0.75 -2.62; O 1.99 0.98 -1.62; O 1.03 -2.75 -0.55; O -0.56 -2.60 1.43; O -0.59 1.99 -2.44; O -1.66 1.14 2.68; O -2.26 -2.44 -0.72; Zn -2.27 0.81 -2.44; Sn 2.95 0.95 1.50", "formation_energy_eV": {"r²SCAN": 3.73, "HSE06": 4.0, "DD-PBE0": 4.7, "HISS": 5.29, "HSE06, relaxed": 4.09}, "of_which_the_images'_correction_in_r²SCAN_eV": 0.3, "a_lower_form_one_hop_away": {"hop": "the vacancy moves", "barrier_in_r²SCAN_eV": 0.26, "formation_energy_eV": {"r²SCAN": 2.57, "HSE06": 2.63, "DD-PBE0": 3.32, "HISS": 3.71, "HSE06, relaxed": 2.69}}}, {"charge": "+1", "starting_structures": "3", "trapped_electrons": {"of_the_highest_filled_level": "Sn with 4 O has 31% (and gains 0.57 e), Sn with 5 O has 4% (and gains 0.13 e)", "closest_of_those_metals": "Sn–Sn at 3.54 Å, against 3.45 in the perfect film"}, "film's_change": {"furthest_move": "O by 1.40 Å", "move_over_0.5_Å": "3 O and 1 Sn", "bonds_broken": "2 In–O, 1 Sn–O and 2 Zn–O", "bonds_made": "2 In–O, 1 Sn–O and 1 Zn–O"}, "trapped_electrons'_Kohn–Sham_level_eV": {"r²SCAN": -0.82, "HSE06": -1.46, "DD-PBE0": -2.18, "HISS": -2.17}, "formation_energy_eV": {"r²SCAN": 3.48, "HSE06": 3.56, "DD-PBE0": 3.92, "HISS": 4.36}, "of_which_the_images'_correction_in_r²SCAN_eV": 0.05}, {"charge": "0", "starting_structures": "27", "trapped_electrons": {"of_the_highest_filled_level": "Sn with 4 O has 27% (and gains 1.00 e), Sn with 5 O has 4% (and gains 0.17 e)", "closest_of_those_metals": "Sn–Sn at 3.28 Å, against 3.45 in the perfect film"}, "film's_change": {"furthest_move": "O by 0.33 Å"}, "atoms_within_3.5_Å_xyz": "Sn -1.37 -1.01 0.33; Sn 1.56 -1.00 -1.13; O 1.30 1.73 1.25; In 0.41 2.48 -0.54; O 1.97 0.98 -1.56; O 0.24 -0.77 -2.65; O 2.55 -0.91 0.65; O -2.93 0.37 -0.59; O -0.59 1.91 -2.31; O 1.07 -2.87 -0.52; O -0.53 -2.81 1.43; O -1.26 2.97 0.75; O -2.27 -2.49 -0.67; Zn -2.33 0.80 -2.39; O -2.87 -0.85 1.81", "trapped_electrons'_Kohn–Sham_level_eV": {"r²SCAN": -0.88, "HSE06": -1.53, "DD-PBE0": -2.25, "HISS": -2.16, "HSE06, relaxed": -1.54}, "formation_energy_eV": {"r²SCAN": 3.0, "HSE06": 2.8, "DD-PBE0": 2.82, "HISS": 3.2, "HSE06, relaxed": 2.8}}], "level_(+2/0)_from_the_conduction_edge_eV": {"r²SCAN": -0.36, "HSE06": -0.6, "DD-PBE0": -0.94, "HISS": -1.05, "HSE06, relaxed": -0.64}, "that_level_with_the_lower_forms_one_hop_away_eV": {"r²SCAN": 0.22, "HSE06": 0.08, "DD-PBE0": -0.25, "HISS": -0.25, "HSE06, relaxed": 0.05}, "stable_charge_at_the_conduction_edge,_before_any_hop": {"r²SCAN": "0", "HSE06": "0", "DD-PBE0": "0", "HISS": "0", "HSE06, relaxed": "0"}, "those_methods_agree_on_it": true, "levels_with_every_charge_at_the_chosen_site_eV": {"(+2/+1)": {"r²SCAN": -0.25, "HSE06": -0.45, "DD-PBE0": -0.78, "HISS": -0.93}, "(+1/0)": {"r²SCAN": -0.48, "HSE06": -0.76, "DD-PBE0": -1.1, "HISS": -1.16}}, "correlation_energy_U_there,_the_second_electron's_level_less_the_first's_eV": {"r²SCAN": -0.23, "HSE06": -0.31, "DD-PBE0": -0.31, "HISS": -0.23}, "notes": ["At charge +2, the film doesn't go back once the defect is undone, but in r²SCAN stays 0.05 eV over where it began.", "At charge +1, relaxing in HSE06 led to another structure, with a move of 0.6 Å, so that has no value.", "In r²SCAN, HSE06 and relaxed HSE06, the other charge is the stable one after that hop."], "note_on_the_runs": "A run of rough relaxations has up to four, with the time of all and the steps of the longest.", "run_times": ["rough r²SCAN relaxations of a search, in our DFT code, 29 runs (149 to 150 atoms): 70 to 1,309 s each on 4 vCPUs (AMD EPYC, Intel Xeon).", "relaxations with a learned potential, and not DFT, 2 runs (149 atoms): 5 s each on one shared H100.", "r²SCAN relaxation and single point, in our DFT code, 5 runs (149 to 150 atoms): 151 to 446 s each on 8 vCPUs (AMD EPYC, Intel Xeon).", "single points in HSE06, DD-PBE0, HISS, with the search for lower states, in our DFT code, 4 runs (149 to 150 atoms): 36 to 139 s each on one H100.", "HSE06 relaxation and single point, in our DFT code, 4 runs (149 to 150 atoms): 23 to 71 s each on one H100.", "the molecule O₂ in each method, in our DFT code (2 atoms): 66 s on one H200.", "r²SCAN force constants by finite differences, in our DFT code (150 atoms): 213 s on 8 vCPUs (AMD EPYC).", "single points in r²SCAN, HSE06, DD-PBE0, HISS, with the search for lower states, in our DFT code (150 atoms): 4,268 s on 32 vCPUs (Intel Xeon).", "single points in HSE06, with the search for lower states, in our DFT code (150 atoms): 640 s on 32 vCPUs (AMD EPYC)."]}